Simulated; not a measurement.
{"series": "Guests making the same hops into vacancies of amorphous TiN, in which only the guest changes", "guest": "Sb", "host": "amorphous TiN", "what": "One Sb atom on a site of Ti, hopping into a vacancy of that site's element beside it. A real glass needn't diffuse by vacancies, which can close up, above all when it's warm.", "method": "Plane-wave PAW DFT in our DFT code, in neutral cells at the host's own lattice, with a Gaussian smearing of 0.1 eV and no vibrational terms. r²SCAN relaxed the atoms to about 0.025 eV/Å, and ran climbing-image elastic bands to 0.06, at the one k-point (¼, ¼, ¼) and without the program's default test that a top has only one unstable direction. Its energies are single points with a search for lower electronic states, on a shifted 2×2×2 mesh, with a smooth cutoff centred on 510 eV, and are extrapolated to no smearing. PBEsol and RPBE have the same structures, scaled to the host's volume in that functional, with no relaxation or search of their own, so a very low barrier can come out negative. They start from r²SCAN's state, or for a foreign guest from V to Ni afresh, with a moment on it.", "search": "The learned potential PET-MAD-S 1.6 tried 16 random vacancies, each with up to three of its nearest like atoms. 15 stayed open at both ends of a hop with a barrier, and each took its easiest such hop. r²SCAN ran 8 of them for the host's own atom, and these are among those that it confirmed. So they aren't a fair sample of all its sites, and probably favour that atom over a guest. A guest starts from that atom's band. The potential also relaxed three bowed paths for it, and r²SCAN ran the lowest that went another way, if that was about as low. Other neighbours' hops, and the vacancy's way back round the guest, weren't tried.", "definitions": "The substitution energy is that of exchanging a host atom for the guest, with both elements as reservoirs. It and the binding count from any lower state to which the host relaxed once its atom was put back (host_settled_by_eV). A vacancy's formation energy is against its own element too. The binding is positive where the guest makes the vacancy cheaper to form. The barrier is the path's top over its start. The activation over the host's own atom is the guest's barrier, less that atom's on the same hop and less the binding. An element's reference is its crystal, relaxed in each functional: rhombohedral Sb; hexagonal close-packed Ti. A rate is (kT/h) exp(−barrier/kT), with that prefactor assumed, for a guest that is already at the start. It ignores the hop back, and so is no rate of diffusion. Neighbours lie within 0.45 Å of the sum of the two covalent radii. Charges and volumes are Bader's, and are null where the program warned of unstable basins at or beside the guest, and for Be, whose charges proved erratic. Moments are Hirshfeld's, and in a host that is otherwise no magnet a small one on the cell alone may be an artefact. atoms_near lists those within 3.6 Å of the guest, by their x, y and z from it in Å. band is at the one k-point, and gives each image's distance of the guest from its start in Å, and its energy in eV. Of the other bands, an unfinished one was usually stopped as too high, so its top is no saddle, and one to no well ends under 0.05 eV below its top. band's_warnings are the program's own codes. estimated_change_at_a_relaxed_volume_eV comes from the pressures and the bulk modulus, and isn't included in any value.", "lab_check": "This sort of host hasn't been checked. In metallic glasses, changes between guests in the main method's mean activation over the host's own atom missed those in measured activation energies of diffusion by 105% of their size.", "known_errors": "Sites differ, and one guest's barriers in one host scatter by a median 60% of their mean. A missed path leaves a barrier too high. Twice as many bowed paths from another seed moved 48 barriers by a mean of 0.000 eV (0.0% of their mean size). Going from the one k-point to the mesh moved 1309 barriers of voids and vacancies by a mean of 0.05 eV (5% of their mean size), and a 3×3×3 mesh then moved 16 voids' barriers by a mean of 0.02 eV (1% of their mean size). VASP's r²SCAN, on the same structures, differed from 23 barriers by a mean of 0.005 eV (0.5% of their mean size). The test of a top's order left 13 voids' barriers unchanged, 12 of them in metallic glasses. Three more, in trial cells of nitrides, gave no comparison, as the repeat found a lower start. No larger cell was tried.", "the_host": {"cells": "2 periodic cells with no surface, chosen from four or five for a low energy and no strong Bragg peak, though so small a cell can be partly ordered or demixed. Learned potentials quenched them from the melt (PET-MAD-S 1.6 at about 700 and 2000 K/ps), with springs to keep hot anions from pairing. The learned PET-MAD-S 1.6 annealed each briefly and kept whichever of 340 or more local disturbances, swaps of unlike atoms among them, lowered it, and r²SCAN relaxed it to about zero stress. Such a glass can still settle further, and a deposited film can be more porous, less pure or crystalline.", "atoms_in_a_cell": {"N": 60, "Ti": 60}, "in_r²SCAN_without_spin": {"density_g_cm3": 4.77, "one_cell's_rough_bulk_modulus_GPa": 200, "states_at_the_Fermi_level_per_eV_and_atom": 0.4, "mean_Bader_charges_e": {"N": -1.73, "Ti": 1.73}}}, "over_the_hops": {"on_Ti_sites": {"substitution_energy_eV": {"count": 4, "mean": {"r²SCAN": 5.41, "PBEsol": 5.33, "RPBE": 5.03}, "r²SCAN's_range": [4.49, 6.41], "r²SCAN's_standard_error": 0.5, "methods'_agreement_beyond_0.05_eV": {"on_each_member's_sign": {"agree": 4, "disagree": 0}, "on_each_pair's_order": {"agree": 5, "disagree": 1}}}, "binding_to_the_vacancy_eV": {"count": 1, "mean": {"r²SCAN": 0.63, "PBEsol": 0.61, "RPBE": 0.76}, "methods'_agreement_beyond_0.05_eV": {"on_each_member's_sign": {"agree": 1, "disagree": 0}}}, "barrier_eV": {"count": 3, "mean": {"r²SCAN": 0.48, "PBEsol": 0.41, "RPBE": 0.39}, "r²SCAN's_range": [0.2, 0.96], "r²SCAN's_standard_error": 0.24, "methods'_agreement_beyond_0.05_eV": {"on_each_member's_sign": {"agree": 3, "disagree": 0}, "on_each_pair's_order": {"agree": 2, "disagree": 1}}}, "activation_over_the_host's_own_atom_eV": {"count": 1, "mean": {"r²SCAN": -1.48, "PBEsol": -1.5, "RPBE": -1.3}, "methods'_agreement_beyond_0.05_eV": {"on_each_member's_sign": {"agree": 1, "disagree": 0}}}}}, "hops": [{"hop": 1, "cell": 1, "between_sites_of": "Ti", "no_barrier": "The guest hardly rests at its start, as its path rises by under 0.05 eV, on the band or in the single points.", "no_binding": "The guest's places with and without the vacancy are 1.3 Å apart, so the difference between two sites might count as binding.", "doubts": ["At the start, the guest lies over 1 Å from its place in the hop of the host's own atom."], "substitution_energy_eV": {"r²SCAN": 6.41, "PBEsol": 6.11, "RPBE": 5.96}, "barrier_of_the_host's_own_atom_eV": {"r²SCAN": 0.94, "PBEsol": 0.95, "RPBE": 0.81}, "in_r²SCAN": {"with_no_vacancy": {"distance_from_the_site_Å": 0.3, "neighbours": {"N": {"count": 4, "shortest_Å": 2.06, "mean_Å": 2.17}, "Ti": {"count": 7, "shortest_Å": 2.55, "mean_Å": 2.96}}, "charge_e": 1.46, "volume_Å³": 15.6, "moment_μB": 0.0}, "at_the_start": {"neighbours": {"N": {"count": 2, "shortest_Å": 2.16, "mean_Å": 2.18}, "Ti": {"count": 6, "shortest_Å": 2.67, "mean_Å": 3.0}}, "charge_e": 0.87, "volume_Å³": 20.4, "moment_μB": 0.0, "atoms_near": "N 0.79 -1.43 1.40; N 0.54 -1.34 -1.67; N 2.54 0.29 -0.33; N -1.50 2.11 -0.64; N -1.08 0.76 2.32; Ti -2.52 0.71 0.54; Ti 2.24 -1.72 -0.21; Ti -0.43 2.50 1.28; Ti 1.72 0.20 -2.43; N -2.95 -1.03 -0.11; Ti -0.38 -1.08 3.07; Ti 2.42 2.40 -0.09; N 1.47 2.17 -2.26; Ti -0.18 3.12 -1.61; N -1.35 -3.28 0.23"}}}, {"hop": 2, "cell": 1, "between_sites_of": "Ti", "barrier_eV": {"r²SCAN": 0.2, "PBEsol": 0.25, "RPBE": 0.26}, "end_over_start_eV": {"r²SCAN": 0.12, "PBEsol": -0.02, "RPBE": 0.18}, "substitution_energy_eV": {"r²SCAN": 4.61, "PBEsol": 4.65, "RPBE": 4.31}, "binding_to_the_vacancy_eV": {"r²SCAN": 0.63, "PBEsol": 0.61, "RPBE": 0.76}, "activation_over_the_host's_own_atom_eV": {"r²SCAN": -1.48, "PBEsol": -1.5, "RPBE": -1.3}, "barrier_of_the_host's_own_atom_eV": {"r²SCAN": 1.05, "PBEsol": 1.15, "RPBE": 0.8}, "vacancy's_formation_energy_with_no_guest_eV": {"r²SCAN": 2.95, "PBEsol": 3.41, "RPBE": 2.58}, "log10_of_the_hop's_rate_per_s": {"100 °C": {"r²SCAN": 10.1, "PBEsol": 9.5, "RPBE": 9.4, "spread": 0.7}, "400 °C": {"r²SCAN": 11.6, "PBEsol": 11.3, "RPBE": 11.2, "spread": 0.4}}, "in_r²SCAN": {"with_no_vacancy": {"distance_from_the_site_Å": 0.6, "neighbours": {"N": {"count": 2, "shortest_Å": 2.18, "mean_Å": 2.23}, "Ti": {"count": 9, "shortest_Å": 2.67, "mean_Å": 3.02}}, "charge_e": 0.04, "volume_Å³": 22.1, "moment_μB": 0.0}, "at_the_start": {"neighbours": {"N": {"count": 1, "shortest_Å": 2.12, "mean_Å": 2.12}, "Ti": {"count": 8, "shortest_Å": 2.81, "mean_Å": 3.08}}, "charge_e": 0.05, "volume_Å³": 25.2, "moment_μB": 0.0, "cell's_moment_μB": 0.6, "atoms_near": "N 0.59 1.06 -1.74; N 0.17 -2.17 1.48; N -0.80 -1.73 -1.94; Ti 2.00 1.60 1.15; Ti 2.44 0.15 -1.45; Ti 2.03 -1.95 0.54; Ti -1.18 1.12 2.44; N -2.45 1.45 0.92; Ti -0.16 -0.10 -3.17; Ti -1.03 -3.11 -0.22; N -2.72 -1.78 0.52; N 1.00 1.17 2.91; Ti 1.30 2.83 -1.15; Ti -1.73 -1.98 2.17; N 3.38 -0.44 0.27"}, "at_the_top": {"neighbours": {"N": {"count": 1, "shortest_Å": 2.11, "mean_Å": 2.11}, "Ti": {"count": 5, "shortest_Å": 2.87, "mean_Å": 2.99}}, "charge_e": 0.02, "volume_Å³": 28.5, "moment_μB": 0.0, "atoms_near": "N 1.22 0.51 -1.65; N -2.06 0.87 1.30; Ti 2.34 0.86 1.41; N -0.36 -2.42 -1.63; Ti 0.25 -0.72 -2.85; Ti 1.77 2.23 -0.86; Ti -0.81 0.54 2.83; Ti 2.87 -0.47 -1.19; N 0.51 -2.74 1.73; N -2.38 -2.35 0.78; N 1.36 0.52 3.19; Ti -3.18 -0.62 1.37; Ti 2.31 -2.52 0.85; N -1.51 0.47 -3.18"}, "moving_most_across_the_top": "the guest", "at_the_end": {"neighbours": {"N": {"count": 2, "shortest_Å": 2.09, "mean_Å": 2.19}, "Ti": {"count": 9, "shortest_Å": 2.8, "mean_Å": 3.23}}, "charge_e": 0.55, "volume_Å³": 23.9, "moment_μB": 0.0}, "jump_Å": 2.42, "neighbours_left_behind": 6, "other_atoms_that_moved_over_1_Å": [], "band": [[0.0, 0.0], [0.2, 0.03], [0.8, 0.17], [1.2, -0.01], [1.5, -0.17], [1.8, -0.14], [2.2, 0.16], [2.4, 0.07]], "band's_warnings": ["neb_end_point"], "other_bands'_tops_eV": ["0.17"], "moved_with_spin": false, "rise_in_the_cell's_pressure_from_start_to_top_GPa": -0.04, "estimated_change_at_a_relaxed_volume_eV": {"barrier": 0.0}}}, {"hop": 3, "cell": 2, "between_sites_of": "Ti", "no_binding": "The guest's places with and without the vacancy are 1.6 Å apart, so the difference between two sites might count as binding.", "doubts": ["At the start, the guest lies over 1 Å from its place in the hop of the host's own atom."], "barrier_eV": {"r²SCAN": 0.96, "PBEsol": 0.73, "RPBE": 0.74}, "end_over_start_eV": {"r²SCAN": 0.73, "PBEsol": 0.57, "RPBE": 0.53}, "substitution_energy_eV": {"r²SCAN": 6.12, "PBEsol": 6.21, "RPBE": 5.61}, "barrier_of_the_host's_own_atom_eV": {"r²SCAN": 2.2, "PBEsol": 2.25, "RPBE": 1.92}, "vacancy's_formation_energy_with_no_guest_eV": {"r²SCAN": 2.98, "PBEsol": 3.53, "RPBE": 2.64}, "log10_of_the_hop's_rate_per_s": {"100 °C": {"r²SCAN": -0.1, "PBEsol": 3.0, "RPBE": 2.9, "spread": 3.1}, "400 °C": {"r²SCAN": 6.0, "PBEsol": 7.7, "RPBE": 7.6, "spread": 1.7}}, "in_r²SCAN": {"with_no_vacancy": {"distance_from_the_site_Å": 0.4, "neighbours": {"N": {"count": 2, "shortest_Å": 2.06, "mean_Å": 2.18}, "Ti": {"count": 8, "shortest_Å": 2.85, "mean_Å": 3.0}}, "charge_e": 0.45, "volume_Å³": 20.7, "moment_μB": 0.0}, "at_the_start": {"neighbours": {"N": {"count": 1, "shortest_Å": 2.16, "mean_Å": 2.16}, "Ti": {"count": 6, "shortest_Å": 2.8, "mean_Å": 3.02}}, "charge_e": 0.12, "volume_Å³": 25.3, "moment_μB": 0.0, "atoms_near": "N 0.87 -1.97 -0.24; N -0.18 2.42 1.01; N -1.89 -1.55 -1.07; Ti 1.24 1.42 2.06; Ti 0.71 2.60 -0.74; Ti -1.99 1.86 0.94; Ti 2.60 -1.35 0.42; N 2.13 1.47 -1.81; N 0.75 -0.24 3.08; Ti -3.20 -0.61 -0.11; N -2.80 0.23 1.77; N -0.29 0.41 -3.30; Ti -0.73 -3.20 -0.95; Ti -1.26 0.09 3.24; Ti 3.23 1.44 0.00; N 3.10 0.45 1.75"}, "at_the_top": {"neighbours": {"N": {"count": 3, "shortest_Å": 2.14, "mean_Å": 2.27}, "Ti": {"count": 7, "shortest_Å": 2.88, "mean_Å": 3.1}}, "charge_e": 0.96, "volume_Å³": 20.9, "moment_μB": 0.0}, "moving_most_across_the_top": "N, 2.3 Å from the guest", "at_the_end": {"neighbours": {"N": {"count": 6, "shortest_Å": 2.13, "mean_Å": 2.28}, "Ti": {"count": 9, "shortest_Å": 3.01, "mean_Å": 3.19}}, "charge_e": 1.82, "volume_Å³": 14.7, "moment_μB": 0.0}, "jump_Å": 1.23, "neighbours_left_behind": 1, "other_atoms_that_moved_over_1_Å": ["N 1.1"], "band": [[0.0, 0.0], [0.2, 0.26], [0.6, 0.73], [0.9, 0.95], [1.3, 0.58], [1.4, 0.5], [1.3, 0.63], [1.2, 0.61]], "band's_warnings": ["neb_end_point"], "moved_with_spin": false, "rise_in_the_cell's_pressure_from_start_to_top_GPa": -0.15, "estimated_change_at_a_relaxed_volume_eV": {"barrier": 0.01}}}, {"hop": 4, "cell": 2, "between_sites_of": "Ti", "no_binding": "The guest's places with and without the vacancy are 1.3 Å apart, so the difference between two sites might count as binding.", "doubts": ["Some of these results are doubtful; see the notes after them."], "barrier_eV": {"r²SCAN": 0.28, "PBEsol": 0.25, "RPBE": 0.18}, "end_over_start_eV": {"r²SCAN": -1.1, "PBEsol": -1.06, "RPBE": -1.21}, "substitution_energy_eV": {"r²SCAN": 4.49, "PBEsol": 4.34, "RPBE": 4.23}, "barrier_of_the_host's_own_atom_eV": {"r²SCAN": 1.16, "PBEsol": 1.21, "RPBE": 1.05}, "vacancy's_formation_energy_with_no_guest_eV": {"r²SCAN": 2.35, "PBEsol": 2.69, "RPBE": 1.91}, "log10_of_the_hop's_rate_per_s": {"100 °C": {"r²SCAN": 9.1, "PBEsol": 9.5, "RPBE": 10.4, "spread": 1.3}, "400 °C": {"r²SCAN": 11.0, "PBEsol": 11.2, "RPBE": 11.8, "spread": 0.8}}, "host_settled_by_eV": {"r²SCAN": 0.24}, "in_r²SCAN": {"with_no_vacancy": {"distance_from_the_site_Å": 0.8, "neighbours": {"N": {"count": 2, "shortest_Å": 2.28, "mean_Å": 2.36}, "Ti": {"count": 7, "shortest_Å": 2.71, "mean_Å": 2.94}}, "charge_e": -0.16, "volume_Å³": 25.6, "moment_μB": 0.0}, "at_the_start": {"neighbours": {"N": {"count": 3, "shortest_Å": 2.05, "mean_Å": 2.07}, "Ti": {"count": 6, "shortest_Å": 2.86, "mean_Å": 3.03}}, "charge_e": 1.06, "volume_Å³": 21.0, "moment_μB": 0.0, "atoms_near": "N -0.31 1.98 0.42; N -0.12 -1.14 -1.70; N 1.99 0.35 -0.63; Ti -0.42 -1.95 2.05; Ti -2.41 -1.28 -0.92; Ti -0.72 1.57 2.37; N -0.19 -0.13 2.94; Ti -0.17 -2.92 -0.80; Ti 1.89 -1.35 -1.99; N -1.72 -2.70 0.37; Ti 1.26 3.06 0.76; Ti 2.17 1.62 -2.23; Ti 3.41 0.65 0.79"}, "at_the_top": {"neighbours": {"N": {"count": 3, "shortest_Å": 2.04, "mean_Å": 2.09}, "Ti": {"count": 7, "shortest_Å": 2.79, "mean_Å": 3.18}}, "charge_e": 0.95, "volume_Å³": 21.8, "moment_μB": 0.0, "atoms_near": "N -0.06 1.82 0.91; N 0.21 -1.56 -1.34; N 2.16 -0.05 -0.19; Ti -2.25 -1.61 -0.34; Ti -0.44 1.25 2.73; N 0.08 -0.52 3.11; Ti 2.14 -1.71 -1.57; N -1.74 -0.33 -2.64; Ti 2.40 1.25 -1.77; Ti 0.03 -3.25 -0.40; Ti -0.20 -2.31 2.43; N 0.95 1.17 -3.01; Ti 1.52 2.82 1.24; N -1.52 -3.03 0.83; Ti -1.38 3.21 0.43"}, "moving_most_across_the_top": "the guest", "at_the_end": {"neighbours": {"N": {"count": 3, "shortest_Å": 2.11, "mean_Å": 2.17}, "Ti": {"count": 6, "shortest_Å": 2.77, "mean_Å": 3.07}}, "charge_e": 0.77, "volume_Å³": 20.6, "moment_μB": 0.0}, "jump_Å": 1.87, "neighbours_left_behind": 6, "other_atoms_that_moved_over_1_Å": [], "band": [[0.0, 0.0], [0.0, 0.01], [0.1, 0.03], [0.3, 0.14], [0.6, 0.21], [1.0, -0.02], [1.2, -0.29], [1.6, -0.79], [1.7, -1.03], [1.9, -1.14]], "other_bands'_tops_eV": ["0.24"], "moved_with_spin": false, "rise_in_the_cell's_pressure_from_start_to_top_GPa": 0.49, "estimated_change_at_a_relaxed_volume_eV": {"barrier": -0.02}}, "notes_on_the_results": {"doubts": ["At the start, a host atom lies over 1 Å from its place in the hop of the host's own atom."]}}], "run_times": ["r²SCAN relaxations and elastic bands in our DFT code, for a hop into a vacancy, 4 runs (119 atoms): 20 to 43 s each on one H200.", "searches for lower electronic states, and single points in r²SCAN, PBEsol and RPBE, in our DFT code, 6 runs (119 to 120 atoms): 33 to 145 s each on one H200.", "a search for paths on the learned potential PET-MAD-S 1.6, 4 runs (119 atoms): 595 to 747 s each on 4 vCPUs (AMD EPYC, Intel Xeon).", "r²SCAN relaxations and elastic bands in our DFT code, for a hop into a vacancy, 4 runs (119 atoms): 45 to 69 s each on one H100.", "searches for lower electronic states, and single points in r²SCAN, PBEsol and RPBE, in our DFT code, 9 runs (119 to 120 atoms): 39 to 114 s each on one H100.", "r²SCAN relaxations in our DFT code, of a guest on the host's site, 4 runs (120 atoms): 182 to 360 s each on 8 vCPUs (AMD EPYC, Intel Xeon).", "r²SCAN relaxation of an element's crystal in our DFT code, 2 runs (2 atoms): 12 to 18 s each on 8 vCPUs (AMD EPYC).", "PBEsol relaxation of an element's crystal in our DFT code, 2 runs (2 atoms): 8 to 12 s each on 8 vCPUs (AMD EPYC).", "RPBE relaxation of an element's crystal in our DFT code, 2 runs (2 atoms): 8 to 16 s each on 8 vCPUs (AMD EPYC)."]}